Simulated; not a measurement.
{"formula": "PbI2", "space_group": "R-3m", "property": "Raman spectrum", "method": {"name": "harmonic modes at Γ, from force constants by displacements in r²SCAN+rVV10, and Born charges and Raman tensors by perturbation theory in r²SCAN, with Placzek's formula for a powder's areas at 532 nm and 300 K, off resonance", "program": "The DFT code, with our own scripts for the modes, their symmetries and their areas", "known_error": "In our tests on 40 insulators, half of 110 measured Raman lines were met within 1.4%, and nine in ten within 7%; the line of largest area was the one that is measured strongest in 8 of 10 crystals (whose spectra we took from memory), and no efficiency was set against a measured one."}, "notes": ["Strongest means of largest area. Widths aren't calculated, and a narrow line may stand taller.", "The vibrations are calculated without spin–orbit coupling, which can shift them with such heavy atoms.", "The remaining notes are on the crystal's structure and ground state.", "Without spin–orbit coupling, the gap in r²SCAN+rVV10 of a halide of Tl or Pb is typically about 10% too narrow.", "With spin–orbit coupling a gap in r²SCAN+rVV10 is usually too narrow, so it needn't be nearer the real one than the gap without."], "caution": "Some of these results are doubtful; see the notes after them.", "values": {"lines_allowed_by_symmetry": 2, "strongest_line_cm-1": 96, "strongest_line_percent_of_area": 71, "strongest_line_efficiency_1e-9_per_cm_per_sr": 2100, "total_efficiency_1e-9_per_cm_per_sr": 3000, "lines": [{"frequency_cm-1": 77, "symmetry": "Eg", "area_percent_of_strongest": 41, "kinetic_energy_and_motion": "I 100%"}, {"frequency_cm-1": 96, "symmetry": "A1g", "area_percent_of_strongest": 100, "kinetic_energy_and_motion": "I 100%"}], "optical_modes_by_where_symmetry_allows_them": {"Raman": "A1g + Eg", "infrared": "A2u + Eu"}, "mean_electronic_permittivity": 5.5}, "measured": ["Measured on PbI2 (P-3m1): electronic permittivity 5.9 (along c, infrared reflectivity).", "Measured on PbI2 (2H, P-3m1): electronic permittivity 6.1 (in the basal plane)."], "structure": {"cell": {"a": 4.561, "c": 21.282}, "sites": [["Pb", "3a", 0, 0, 0], ["I", "6c", 0, 0, 0.245]], "relaxed_in": "r²SCAN+rVV10", "starting_structure": "a measured one from the Crystallography Open Database"}, "ground_state": {"method": "r²SCAN+rVV10", "program": "dft", "energy_above_hull_meV_per_atom": 0, "magnetic_order": "none"}, "notes_on_the_results": {"notes": ["With a least direct gap of only 2.60 eV in r²SCAN+rVV10, the Raman strengths are rough, and in our test a gap of 1.2 eV gave ZnO the wrong strongest line. They grow fast as a gap narrows, so any error in the gap shows in them, and a laser of 2.33 eV that is near the real gap, or above it, gives other strengths, by resonance.", "A separate calculation of its harmonic spectrum, by frozen waves, found no imaginary mode at its own wavevectors."]}, "run_times": {"this_property": ["r²SCAN+rVV10 finite-difference Γ-point phonons with their ground state (3 atoms, 108 k-points): 19 s on 4 vCPUs (AMD EPYC).", "r²SCAN DFPT permittivity and Born charges with their ground state (3 atoms, 108 k-points, further k-points of its own for the field's response): 24 s on 4 vCPUs (AMD EPYC).", "r²SCAN DFPT Raman tensors and χ⁽²⁾ with their ground state (3 atoms, 5×5×5 k-mesh, 9×9×9 k-mesh for the density and further k-points of its own for the field's response): 35 s on 16 vCPUs (Intel Xeon).", "Together these used 12 vCPU-minutes."]}}